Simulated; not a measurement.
{"film": "amorphous In–Ga oxide (In:Ga = 1:2)", "defect": "one added H", "method": "Plane-wave PAW DFT in VASP 6.6.1, with the potentials In_d, Ga_d_GW, Zn, O and H, at 450 eV, in a periodic amorphous cell of about 72 metal atoms, made self-consistent at the one k-point (¼, ¼, ¼). Each run begins with a rough one in PBEsol, which in a charged cell gives a BRMIX warning, as it starts from neutral atoms. Every run is a single point at a structure that r²SCAN relaxed in our DFT code, in a cell that a learned potential had quenched. A defect's structure is a minimum from a search about one site. It needn't be the lowest there, nor its charge the stable one. The cell has one defect for about 100 O, and a uniform background cancels any charge. Its O are matched to the perfect film's by the least movement, which also names any vacant site, and a distance from the defect is from the nearest of that site and its H. r²SCAN and LAK are meta-GGAs, and HSE06 is a screened hybrid. A quadrupole coupling, as NMR sees it, is C_Q = eQV_zz/h, where V_zz is the largest principal value in size of the electric field gradient at the nucleus, with the atoms at rest and no spin. η is that tensor's asymmetry, from 0 to 1, and near 1 the sign of C_Q means little. Q is 2.85783 for ²H, −25.58 for ¹⁷O, 772 for ¹¹⁵In, 107 for ⁷¹Ga and 122 for ⁶⁷Zn, in mb (Pyykkö, Mol. Phys. 116, 1328, 2018), the last good to 8%. The cores are frozen, so their polarisation is left out. The atoms described are any H, any hydroxyl's O, the nearest metal to any H on metal and, where electrons are trapped, the nearby metal or pair of metals whose spheres gain most s electrons in r²SCAN. Beside an H, those must also match the metals that hold the electrons in our DFT code. If that leaves no O or no metal, the most changed one is added, which is that within 4 Å whose 1s level the defect moves most, up or down. In, Ga and Zn count as bonded to O within 2.65, 2.35 and 2.5 Å, and to H within 2.45, 2.2 and 2.25, and H to O within 1.3.", "film's_making": "The film is modelled by 8 cubic, periodic and stoichiometric cells of 180 atoms, with no surface and no hydrogen of their own. A learned potential cooled each from a melt, at 10 K/ps from 1,900 to 700 K, at no pressure. r²SCAN relaxed the cells to zero pressure, though a cube keeps a shear stress of about 1 GPa, and aged them: it put a vacancy (neutral, and +2) or a proton at each O, or a hydride beside each metal atom, relaxed, undid that and relaxed again, and kept any form that was over 0.04 eV lower with no O–O or metal–metal bond. A wider search can still find lower ones. A sputtered or ALD film isn't made so, and its structure may differ.", "known_errors": "Against PySCF's r²SCAN with all electrons in 11 small molecules, the gradients at In, Ga and Zn were on average 10 to 12% too small with the usual potentials, and 2 to 4% with semicore ones, which free the next s and p shells. With either they were about 4% too small at O, and 3% too large at H. In four cells of amorphous InGaZnO₄, semicore potentials raised In's by 10%, Ga's by 9% and Zn's by 4%. No value here is corrected for that. In five defects' cells with the usual potentials, a cutoff of 600 eV or four k-points moved an element's in r²SCAN by under 1% on average. No larger cell was tried, and no second code has repeated a film.", "lab_check": "Against seven measured couplings of Zn, Ga and O in crystalline oxides and hydroxides, r²SCAN's median miss was 20%, which misses our bar of 15%, LAK's 20% and HSE06's 18%. r²SCAN's were 20 to 26% too small at three Ga, 43% at the one Zn, and up to 17% too large at three O. With semicore potentials, which we tried afterwards, its median miss was 18%. We found none at In or H, or in a film.", "series": "Quadrupole couplings: added H atoms in amorphous In–Ga oxide (In:Ga = 1:2)", "cell": {"name": "cell 7, site 89", "atoms_with_no_defect": "In24 Ga48 O108", "side_Å": 13.11, "film's_density_g/cm³": 5.82}, "charge": "+1", "hydrogen_is": "a hydroxyl", "atoms_within_4_Å_of_the_defect_or_described_below,_by_their_numbers_in_this_cell,_xyz_in_Å": "H 180: 0.00 0.00 0.00; O 95: 0.19 -0.07 -0.95; O 126: -1.36 -0.10 1.52; O 174: 0.73 1.78 1.46; Ga 48: -1.32 -0.11 -2.14; In 6: 2.04 -1.10 -1.20; Ga 55: -1.12 1.73 1.75; Ga 65: -2.62 -0.98 0.43; O 137: -2.71 0.21 -1.03; O 120: 2.64 -0.94 0.80; O 72: 2.73 1.16 -0.78; O 89: 0.43 -1.98 2.40; In 16: 1.46 2.82 -0.30; O 144: -1.79 -2.74 0.06; O 92: -1.68 2.79 0.35; O 73: 1.00 -3.21 -0.09; O 162: -0.89 -1.77 -2.80; Ga 44: -0.50 -3.21 1.38; Ga 41: -1.09 -1.08 3.21; O 85: 0.35 3.12 -2.02; Ga 70: 2.25 -1.96 2.27; O 133: -0.82 0.77 -3.64; Ga 25: 3.66 0.66 0.89; In 13: -0.34 -3.54 -1.79", "about_this_form": ["A wider search in r²SCAN has since found a lower form at this site and charge."], "nuclei": [{"nucleus": "²H of atom 180", "is": "a hydroxyl's H", "neighbours_(and_how_many_O_each_metal_has)": "nearest O at 0.976 and 2.05 Å; its O has Ga at 1.92 Å (4 O), In at 2.13 Å (6 O)", "C_Q_MHz": {"r²SCAN": 0.26, "LAK": 0.26, "HSE06": 0.262}, "η": {"r²SCAN": 0.08, "LAK": 0.08, "HSE06": 0.08}}, {"nucleus": "¹⁷O of atom 95", "is": "a hydroxyl's O", "neighbours_(and_how_many_O_each_metal_has)": "Ga at 1.92 Å (4 O), In at 2.13 Å (6 O); H at 0.976 Å", "from_the_defect_Å": 0.98, "in_the_perfect_film": "Ga at 1.84 Å (4 O), In at 2.08 Å (5 O), In at 2.27 Å (5 O)", "moved_from_there_Å": 0.51, "in_the_perfect_film_in_r²SCAN": {"C_Q_MHz": 4.95, "η": 0.56}, "C_Q_MHz": {"r²SCAN": 6.89, "LAK": 6.73, "HSE06": 7.06}, "η": {"r²SCAN": 0.76, "LAK": 0.87, "HSE06": 0.73}}, {"nucleus": "⁷¹Ga of atom 48", "is": "the most changed metal within 4 Å", "neighbours": "O at 1.81, 1.82, 1.84 and 1.92 Å; nearest metal Ga at 2.91 Å", "from_the_defect_Å": 2.51, "in_the_perfect_film": "O at 1.83, 1.84, 1.85 and 1.85 Å; nearest metal Ga at 2.85 Å", "moved_from_there_Å": 0.19, "in_the_perfect_film_in_r²SCAN": {"C_Q_MHz": -13.7, "η": 0.93}, "C_Q_MHz": {"r²SCAN": -22.7, "LAK": -22.8, "HSE06": -24.0}, "η": {"r²SCAN": 0.95, "LAK": 0.96, "HSE06": 0.94}}], "other_atoms_within_4_Å": {"columns": "the atom (and its neighbours), its distance from the defect in Å, C_Q in MHz in the perfect film in r²SCAN, the same here in r²SCAN, LAK and HSE06, and η here in r²SCAN", "rows": ["O 126 (Ga3) 2.05 6.66 5.50 5.20 5.64 0.52", "O 174 (InGa2) 2.42 4.29 4.67 4.37 4.83 0.11", "In 6 (6 O, was 5 O) 2.61 311 327 323 343 0.34", "Ga 55 (4 O) 2.70 10.4 12.5 12.7 13.2 0.52", "Ga 65 (4 O) 2.83 -14.8 -17.8 -17.8 -18.5 0.36", "O 137 (InGa2) 2.91 6.28 6.15 5.81 6.33 0.19", "O 120 (InGa2) 2.92 4.76 5.05 4.69 5.28 0.32", "O 72 (In3Ga) 3.06 2.20 1.59 1.52 1.59 0.73", "O 89 (Ga3) 3.14 5.43 5.42 5.07 5.62 0.40", "In 16 (5 O) 3.19 302 210 208 221 0.75", "O 144 (In2Ga2) 3.28 3.23 3.18 3.04 3.26 0.79", "O 92 (InGa2) 3.28 4.03 5.31 4.95 5.55 0.05", "O 73 (In2Ga2, was InGa2) 3.36 -3.65 -3.37 -3.33 -3.40 0.49", "O 162 (InGa2) 3.43 5.15 5.42 5.15 5.56 0.13", "Ga 44 (5 O) 3.53 14.9 18.5 18.9 19.2 0.28", "Ga 41 (5 O) 3.56 12.5 14.6 14.7 15.1 0.43", "O 85 (In2Ga) 3.73 4.95 5.19 4.73 5.48 0.70", "Ga 70 (4 O) 3.75 12.4 12.4 12.3 12.7 0.73", "O 133 (In2Ga) 3.81 -2.77 -3.64 -3.42 -3.80 0.80", "Ga 25 (5 O) 3.83 11.5 -12.8 -12.9 -13.4 0.68", "In 13 (6 O) 3.98 340 354 350 371 0.26"]}, "run_times": ["r²SCAN ground state, with core levels and field gradients, in VASP, 2 runs (180 to 181 atoms): 566 to 616 s each on 16 vCPUs (Intel Xeon).", "LAK ground state, with core levels and field gradients, in VASP (181 atoms): 1,356 s on 16 vCPUs (Intel Xeon).", "HSE06 ground state, with core levels and field gradients, in VASP (181 atoms): 3,354 s on 16 vCPUs (AMD EPYC)."]}